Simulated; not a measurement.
{"formula": "AcAlPuO6", "space_group": "P312", "property": "magnetic ground state among collinear orders", "method": {"name": "r²SCAN", "program": "dft", "known_error": "On compounds of Ce, Yb and the actinides in our tests, it told rightly whether a magnet has a net moment or is an antiferromagnet in 29 of 41, and gave moments to 30 of 43 that have no magnetic order."}, "notes": ["The moments are spins alone, and a site's is that within a sphere whose radius is about 0.4 of its atom's shortest bond.", "The values with spin–orbit coupling rest on a further run, with no atom moved and the spins started along c. All the others leave it out. A small change in an actinide's spin doesn't show that the coupling matters little.", "A partly filled 5f shell has several states in r²SCAN, and a calculation can end in one that is up to 0.1 eV per atom above the lowest, with another gap and another ranking of the magnetic orders.", "The moments on plutonium are the spins alone, without the orbital moment, which opposes the spin and is usually as large or larger. The real moments on plutonium, and their order, may be quite different, or they may vanish.", "r²SCAN puts the filled 5f levels of plutonium too high and the empty ones too low, so the real gap may be much wider than r²SCAN's, as it was by 1.5 to 2 eV in our tests of three dioxides.", "The ground state's two gaps alone don't show whether spin–orbit coupling has inverted the bands.", "With spin–orbit coupling a gap in r²SCAN is usually too narrow, unless the bands are inverted, so it needn't be nearer the real one than the gap without."], "caution": "Some of these results are doubtful; see the notes after them.", "structure": {"cell": {"a": 5.264, "c": 5.423}, "sites": [["Al", "1a", 0, 0, 0], ["Ac", "1d", "1/3", "2/3", 0.5], ["Pu", "1e", "2/3", "1/3", 0], ["O", "6l", 0.3146, 0.0292, 0.203]], "relaxed_in": "r²SCAN", "starting_structure": "a calculated one from the Alexandria database"}, "values": {"magnetic_order": "ferromagnetic", "kind_of_order_is_decided_in_this_method": false, "net_moment_μB_per_formula_unit": 2.0, "magnetisation_T": 0.18, "site_moments_μB": {"Pu": 2.07, "O": -0.07}, "with_spin_orbit": {"sizes_of_spin_moments_μB": {"Pu": 1.84}, "net_spin_moment_μB_per_formula_unit": 1.81}, "without_it_on_the_same_k_points": {"sizes_of_spin_moments_μB": {"Pu": 2.07}, "net_spin_moment_μB_per_formula_unit": 2.0}, "list_of_orders": [{"order": "spins opposed in none of the Pu–Pu pairs at 5.26 Å and all at 5.42 Å", "energy_meV_per_magnetic_atom": -0.2}, {"order": "spins opposed in none of the Pu–Pu pairs at 5.26 Å and half at 5.42 Å", "energy_meV_per_magnetic_atom": -0.1}, {"order": "parallel spins", "energy_meV_per_magnetic_atom": 0}, {"order": "spins opposed in 1/3 of the Pu–Pu pairs at 5.26 Å and all at 5.42 Å", "energy_meV_per_magnetic_atom": 4.5}]}, "ground_state": {"method": "r²SCAN", "program": "dft", "energy_above_hull_meV_per_atom": 86}, "notes_on_the_results": {"notes": ["By their coarse meshes of k-points, the list's energies can be several meV off.", "The magnetic order is undecided, since the lowest states are too close to rank with confidence. One of them has opposed spins and no net moment, and the values are for another.", "No state is clearly lower than this one, of those found from seven collinear starts. The list's distances and energies, per Pu, are from rougher runs with fewer k-points, on the structure relaxed from parallel spins. With the full k-points, and relaxed only where that promised a gain, the best other state lies 0.2 meV per Pu lower. That is so slight that parallel spins are shown by convention. The gap depends on the order: in r²SCAN and on the same k-points, another state, with opposed spins and no net moment, has a gap that is 0.09 eV wider. The list leaves out further states, from +9.2 up."]}}